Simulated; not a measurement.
{"formula": "ZnS", "space_group": "F-43m", "property": "the optical frequencies, with the atoms that move in each", "method": {"name": "lattice dynamics at Γ, starting from the crystal as relaxed in revPBE", "program": "our DFT code", "run_in": "revPBE", "as_run": ["Our DFT code calculated the vibrations at Γ by perturbation theory in revPBE, for the relaxed crystal."], "in_general": "The harmonic frequencies at the zone centre of the primitive cell are calculated in the ground state's own method and magnetic order, for a metal or an insulator. They leave out the longitudinal shift, anharmonicity and the rest of the zone, so they can't show that a crystal is stable. Against 15 or more crystals' measurements, r²SCAN's and HSE06's highest frequency was typically 2 or 3% off, more if soft. Our DFT code gives the force constants, or VASP the forces on displaced atoms, from which our own scripts take them. The scripts impose the crystal's symmetry and the acoustic sum rule, and find the modes."}, "notes": ["Our DFT code calculated the vibrations at Γ by perturbation theory in revPBE, for the relaxed crystal."], "values": {"lowest_optical_vibration_at_Γ_in_cm⁻¹": 250, "highest_vibration_at_Γ_without_the_longitudinal_shift_in_cm⁻¹": 250}, "structure": {"cell": {"a": 5.493}, "sites": [["Zn", "4a", 0, 0, 0], ["S", "4c", 0.25, 0.25, 0.25]], "relaxed_in": "revPBE", "starting_structure": "a measured one from the Crystallography Open Database"}, "notes_on_the_results": {"notes": ["Optical vibrations at Γ in cm⁻¹: 250 (×3). Its kinetic energy is 67% S and 33% Zn. In a polar crystal these are the transverse frequencies.", "Each element's frequency in cm⁻¹, if one of its atoms moved in every primitive cell, all in step, with the other atoms held, as a root mean square over sites and directions: Zn 143 and S 204. That leaves out the forces between an atom and its own copies, the nearest 3.9 Å away, so an atom that moved alone could be far faster. The root mean square of all the frequencies at Γ, with the three acoustic ones as zero, is 177 cm⁻¹."]}, "run_times": {"this_calculation": ["Our DFT code, revPBE DFPT Γ-point phonons with their ground state (2 atoms, 7×7×7 k-mesh): 7 s on 4 vCPUs (Intel Xeon)."]}}